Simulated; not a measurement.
{"formula": "ZnGa2Se4", "space_group": "I-4", "property": "point defect", "of": {"defect": "F on Se's site"}, "method": {"name": "r²SCAN supercell at one k-point, searched from several starting structures in PBEsol, corrected for its size, and set against HSE06's band edges", "program": "VASP 6.6.1, with our DFT code for the band edges and the permittivity, and pydefect 0.10.1 for the correction", "known_error": "Twenty donors' levels were 0.15 eV from measured ones on average, but the seven deeper than 0.1 eV were 0.4 off and the worst 1.4; formation energies were 0.5 eV off for Schottky and Frenkel pairs, nearly all in halides, and a like calculation of neutral oxygen vacancies was 0.8 eV off."}, "notes": ["Charges from +1 to −3 were calculated, in a supercell of 56 atoms whose images lie 11.1 Å apart. There, at one mean-value k-point, away from Γ, VASP relaxed 16 defect structures with PBEsol, and then, with r²SCAN, the best at each charge that the defect held. A relaxation stops, often at its first step in the second functional, once it is predicted to gain under 4 meV more in the first or 8 meV in the second, and that gain is counted. One that runs out of steps may have up to 50 meV left. The size correction (after Kumagai and Oba) uses a static permittivity of 9.6 to 10.1 by axis.", "The remaining notes are on the crystal's structure and ground state.", "The gap in r²SCAN is typically 20 to 30% too narrow, by our tests."], "caution": "Some of these results are doubtful; see the notes after them.", "structure": {"cell": {"a": 5.569, "c": 10.929}, "sites": [["Zn", "2a", 0, 0, 0], ["Ga", "2b", 0, 0, 0.5], ["Ga", "2c", 0, 0.5, 0.25], ["Se", "8g", 0.2362, 0.257, 0.6322]], "relaxed_in": "r²SCAN", "starting_structure": "a calculated one from the Materials Project"}, "values": {"host_band_gap_eV": 2.52, "stable_charges": [1, -1], "further_charges_may_be_stable": true, "transition_levels": [{"charges": "+1/-1", "above_valence_band_eV": 1.71, "below_conduction_band_eV": 0.81}], "formation_energy_with_fermi_level_at_valence_band_top_eV": {"+1": -0.04, "-1": 3.38, "-2": 6.35}, "formation_energy_with_fermi_level_in_mid_gap_eV": 1.22, "growth_for_these_energies": {"favours_the_defect": "most", "chemical_potentials_from_elements_at_0_K_eV": {"F": -3.72, "Se": -0.93}, "in_equilibrium_with": ["solid ZnSe from the Materials Project", "solid GaF₃ from the Materials Project", "solid GaSe from the Materials Project"]}}, "ground_state": {"method": "r²SCAN", "program": "our DFT code", "energy_above_hull_meV_per_atom": 0, "magnetic_order": "none"}, "notes_on_the_results": {"notes": ["Aligned by the mean electrostatic potential, HSE06's valence-band top lies 0.28 eV below r²SCAN's, and its conduction-band bottom 0.21 eV above r²SCAN's, whose gap is 2.03 eV with the supercell's settings. Unless it is said below, a deep level stays put while those edges move, so its depth changes by that edge's shift.", "The level (+1/−1) takes more than one electron at once, but there the charge 0 lies 0.05 eV higher with its electron self-trapped (and its self-interaction taken out), so near that a negative U isn't shown.", "At a charge of +1, it has 2 Ga at 2.00 Å, where Se had 2 Ga at 2.42 Å and 1 Zn at 2.47 Å (of which 1 Zn is now 3.57 Å away), and lies 0.9 Å off the site. At a charge of −1, it has 1 Zn at 1.97 Å and 1 Ga at 1.99 Å, where Se had 2 Ga at 2.42 Å and 1 Zn at 2.47 Å (of which 1 Ga is now 2.92 Å away), and lies 1.1 Å off the site.", "The following capture's numbers are only for information, and aren't settled, since one of its two states is never stable. At a charge of 0 the defect can capture a hole from the valence-band top, which frees 1.76 eV. The atoms then move, by 10.7 amu^½ Å in mass-weighted distance, and give 0.96 eV to phonons, so the emission peaks at 0.80 eV. Of that relaxation, 0.07 eV is the correction for the cell's size, mostly for the ions' polarisation beyond it. The motion and its forces are only those within the cell. By the forces that set off that motion, the phonons' mean energy is 18 meV, and so the Huang–Rhys factor is 52. That makes the band 0.31 eV wide at half its height in the cold, and 0.54 eV at 300 K. The two states' parabolas cross 0.17 eV up, which is the classical barrier to capture without light. Any error in HSE06's gap passes into these energies. This capture is at the level (+1/0), 1.76 eV above the valence-band top and 0.75 eV below the conduction-band bottom. That isn't among the levels above, since the state at a charge of 0 misses being stable by 0.05 eV where it comes nearest. In that state the electron traps itself. 39% of its orbital is on one Ga, with 36% in all on three Se nearby. The Ga's bond to F, of 2.00 Å, lengthens by 0.98 Å, and its 3 bonds to Se, of 2.38 to 2.41 Å, lengthen by between 0.05 and 0.10 Å. The Ga moves 0.19 Å relative to those neighbours.", "With the Fermi level at the valence-band top, the formation energy is 1.72 eV at a charge of 0 and 9.47 eV at −3. By these runs those charges are never stable, and in a larger cell the defect may not keep −3.", "F₂ is taken as no richer than at 1000 K and 1 bar, and all else is at 0 K. With the Fermi level less than 0.04 eV above the valence-band top its energy is below zero, so it would form until it had pushed the Fermi level back.", "Only the nearest neighbours are listed, so longer bonds may be left out. HSE06 often makes so wide a gap too narrow, by a few tenths of an eV or, in the widest, by over 2 eV, so levels may lie further from one edge or both than is given, and one just inside the true gap may be missed. The edges' error also passes into the formation energies of charged states, and of those with a shallow or localised carrier."]}, "run_times": {"this_property": ["Our DFT code, r²SCAN single point (7 atoms, 4×4×4 k-mesh): 7 s on 4 vCPUs (AMD EPYC).", "Our DFT code, HSE06 single point with band energies (7 atoms, 4×4×4 k-mesh, bands at 2 k-points): 37 s on 16 vCPUs (AMD EPYC).", "Our DFT code, r²SCAN single point with band energies (7 atoms, 128 k-points, bands at 4 k-points): 13 s on 4 vCPUs (AMD EPYC).", "Our DFT code, r²SCAN DFPT Γ-point phonons, permittivity and Born charges with their ground state (7 atoms, 5×5×5 k-mesh, further k-points of its own for the field's response): 41 s on 16 vCPUs (AMD EPYC).", "pydefect, finite-size charge corrections, 21 runs: 2 to 6 s each on 4 vCPUs, summing to 56 s.", "Its runs, timed or not, include those on the perfect crystal, and any on an element, but not those behind its hull of competing phases."]}}